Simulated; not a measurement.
{"formula": "CaPbMn2F8", "space_group": "Cmmm", "property": "refractive index and optical absorption", "method": {"name": "r²SCAN+U by independent particles, moved to HSE06's gap, without excitons, local fields, phonons or spin–orbit coupling", "program": "dft", "known_error": "We have no test on magnets, and in our tests on 54 other crystals with direct gaps over 1.2 eV, it missed the refractive index measured below the gap by 3% on average."}, "notes": ["In a magnet one shift for all transitions is crude, and those within an ion's own shell, which colour many such crystals, are missing. If p, d or f levels of Pb form a band edge, spin–orbit coupling mixes them, which can brighten a weak or forbidden transition, though not one that parity forbids, and can shrink the spread between polarisations.", "Spin–orbit coupling, which is left out, narrows the band gap by an estimated 0.38 eV, and may move the onsets by as much.", "The onsets share the error of HSE06's gap. In our tests on 44 magnetic insulators of 3d metals, HSE06 missed the measured gap, mostly an edge of absorption, by 0.7 eV on average, and was usually too wide.", "The remaining notes are on the crystal's structure and ground state.", "In our tests on five chlorides and bromides, the gap in r²SCAN with a U was up to 1.5 eV too narrow. We have tested no fluoride, whose gap may be several eV too narrow.", "With spin–orbit coupling a gap in r²SCAN+U is usually too narrow, so it needn't be nearer the real one than the gap without.", "r²SCAN+U can choose the wrong magnetic order, or give one to a crystal that really has none."], "values": {"refractive_index_at_long_wavelengths": 1.56, "electronic_permittivity": 2.43, "refractive_index_at_589_nm": 1.58, "refractive_index_at_589_nm_by_polarisation": {"along a": 1.57, "along b": 1.57, "along c": 1.59}, "birefringence_at_long_wavelengths": 0.024, "birefringence_at_589_nm": 0.024, "abbe_number": 46, "onset_of_direct_absorption_at_1_per_μm_eV": 5.47, "onset_above_band_gap_eV": 0.24, "onset_of_direct_absorption_at_10_per_μm_eV": 6.25, "direct_absorption_at_589_nm_per_μm": 0, "efficiency_of_an_ideal_solar_cell_0.5_μm_thick_by_direct_absorption_percent": 0.0}, "structure": {"cell": {"a": 7.226, "b": 7.324, "c": 7.028}, "sites": [["Ca", "2a", 0, 0, 0], ["Pb", "2d", 0, 0, 0.5], ["Mn", "4l", 0, 0.5, 0.2426], ["F", "4i", 0, 0.3128, 0], ["F", "4j", 0, 0.3287, 0.5], ["F", "8o", 0.2129, 0, 0.2317]], "relaxed_in": "r²SCAN+U (U = 1.7 eV on Mn)", "starting_structure": "a calculated one from the Alexandria database"}, "ground_state": {"method": "r²SCAN+U", "program": "dft", "energy_above_hull_meV_per_atom": 69, "magnetic_order": "antiferromagnetic"}, "notes_on_the_results": {"notes": ["Every transition is moved up by 1.06 eV, which makes the least direct gap 5.34 eV, as in HSE06. The band gap in HSE06 is 5.23 eV, and without phonons nothing is absorbed between the two.", "The transition across r²SCAN+U's least direct gap is forbidden or nearly so: its Kane energy 2|p|²/m is under 0.01 eV. The first transition at that point whose mean Kane energy is 1 eV or more lies 1.06 eV higher.", "Some polarisation reaches 1 per μm at 5.45 eV, and at 5.55 eV all of them do, a spread of 0.11 eV. By axis, it is first reached at 5.55 eV along a, 5.46 eV along b and 5.45 eV along c.", "Up to 12 eV, the mean ε₂, smoothed by 0.1 eV, has peaks of 1.5 at 7.2 eV, 1.6 at 8.1 eV, 1.8 at 9.1 eV and 2.2 at 10.2 eV."]}, "run_times": {"this_property": ["HSE06 single point with band energies (24 atoms, 16 k-points, bands at 3 k-points, spin-polarised): 18 s on 16 vCPUs (AMD EPYC).", "r²SCAN+U single point with independent-particle optics (24 atoms, 5×5×5 k-mesh, 217 bands, k·p interpolation between the k-points, spin-polarised): 44 s on 16 vCPUs (AMD EPYC).", "r²SCAN+U single point with independent-particle optics (24 atoms, 5×5×5 k-mesh, 1 k-point for the optics, 74 empty bands, spin-polarised): 50 s on 16 vCPUs (Intel Xeon).", "Together these used 30 vCPU-minutes."]}}